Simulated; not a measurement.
{"formula": "AlSiP3", "space_group": "Pnma", "property": "self-trapping of a carrier as a small polaron", "of": {"carrier": "electron"}, "method": {"name": "r²SCAN supercell at one k-point, searched from several distortions in PBEsol, with the carrier's self-interaction avoided by taking its energy from an orbital of the distorted, neutral cell and its forces from a run with a twentieth of it", "program": "VASP 6.6.1, with our DFT code for the permittivities", "known_error": "In 34 cases in oxides and halides, of which only three were free holes, it agreed with measurement on whether a carrier traps itself."}, "notes": ["A starting distortion around a single atom was calculated for Si and Al, and for no other element."], "structure": {"cell": {"a": 5.886, "b": 9.886, "c": 6.114}, "sites": [["Al", "4a", 0, 0, 0], ["Si", "4c", 0.0001, 0.25, 0.4378], ["P", "4c", 0.1136, 0.25, 0.0878], ["P", "8d", 0.1101, 0.0588, 0.6068]], "relaxed_in": "r²SCAN", "starting_structure": "a measured one from the Crystallography Open Database"}, "values": {"trapping_energy_eV": 0.0}, "ground_state": {"method": "r²SCAN", "program": "our DFT code", "energy_above_hull_meV_per_atom": 12, "magnetic_order": "none"}, "notes_on_the_results": {"notes": ["The supercell has 80 atoms, and its images lie 11.8 Å apart. In that cell, at one mean-value k-point, away from Γ, VASP relaxed three starting distortions with PBEsol, in which none bound the electron, and then the likeliest of them with r²SCAN. In r²SCAN, at that k-point, the undistorted cell's lowest empty orbital is 46% on P, 27% on Si and 27% on Al, counting only what lies within spheres about the atoms, which would miss much of it if it is s-like.", "No self-trapped electron was found. From the likeliest starting structure it spread too far to count as localised in both functionals, even when the forces that it exerts on the atoms were artificially increased. So the trapping energy is given as 0. A large polaron, wider than the cell, isn't ruled out.", "The remaining notes are on the crystal's structure and ground state.", "At its size, the gap in r²SCAN is typically 20 to 40% too narrow, by our tests, and can be under half the real one."]}, "run_times": {"this_property": ["Our DFT code, r²SCAN single point (20 atoms, 36 k-points): 7 s on 4 vCPUs (AMD EPYC).", "Our DFT code, r²SCAN DFPT Γ-point phonons, permittivity and Born charges with their ground state (20 atoms, 48 k-points, 280-point k-mesh for the density and further k-points of its own for the field's response): 88 s on 16 vCPUs (AMD EPYC)."]}}